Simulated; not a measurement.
{"series": "dissociative adsorption, as the site's atoms change (reaction: AsH₂C(CH₃)₃(g) → AsHC(CH₃)₃* + H*; crystal: Si; face: (001)-2×1; cover of the other sites: H; site: the two atoms of one dimer)", "what_changes": "the site's atoms", "about": "These values are gathered from the members' own records, and the series may have further members that aren't given here. A pair of members is compared in the methods that have both. The methods disagree on it if two put it in opposite orders, each by more than any stated margin, and it's otherwise too close to tell if one is within that margin. Signs are counted likewise. A percentage is null where the mean size is within the margin. Agreement between methods doesn't show that they're right.", "quantities": [{"quantity": "the barrier from the lowest earlier minimum on the surface to the saddle, in eV", "methods_and_checks": [{"for": ["at the two atoms of one dimer (bare Ge and bare Ge)", "at the two atoms of one dimer (bare Si and bare Ge)"], "about": "Plane-wave PAW DFT on slabs in the DFT code, with no zero-point terms. A learned potential proposed the structures, r²SCAN+rVV10 converged them, and any other method is a single point on those. This sort of step missed our check against measurements. Against 3 measured activation energies of hydrides' and HCl's sticking on Si(001) and Ge(001), with zero-point terms added and the lowest of our mechanisms for each, r²SCAN+rVV10 was off by 0.33 eV on average (98% of their mean size), and too low in each. On the same structures the error was 0.26 eV (77%) in HSE06-D3(BJ), 0.21 eV (62%) in rev-vdW-DF2, 0.19 eV (57%) in RPBE. An apparent activation energy of sticking is only a rough measure of the saddle's energy from the gas. RPBE has no dispersion term, so can put a state that dispersion binds, as it does a large adsorbed molecule, far too high. The methods' agreement is therefore also counted without it."}, {"for": ["at the two atoms of one dimer (bare Si and bare Si)"], "about": "Plane-wave PAW DFT on slabs in the DFT code, with no zero-point terms. A learned potential proposed the structures, r²SCAN+rVV10 converged them, and any other method is a single point on those. This sort of step missed our check against measurements. Against 3 measured activation energies of hydrides' and HCl's sticking on Si(001) and Ge(001), with zero-point terms added and the lowest of our mechanisms for each, r²SCAN+rVV10 was off by 0.33 eV on average (98% of their mean size), and too low in each. On the same structures the error was 0.26 eV (77%) in HSE06-D3(BJ), 0.21 eV (62%) in rev-vdW-DF2, 0.19 eV (57%) in RPBE. An apparent activation energy of sticking is only a rough measure of the saddle's energy from the gas. RPBE has no dispersion term, so can put a state that dispersion binds, as it does a large adsorbed molecule, far too high. The methods' agreement is therefore also counted without it. A value “on a cluster” is a hybrid's on the slab, corrected to the named method on a cluster that is cut from it, and so isn't independent of that hybrid's."}], "members": [{"member": "at the two atoms of one dimer (bare Ge and bare Ge)", "r²SCAN+rVV10": 0.61, "HSE06-D3(BJ)": 0.71, "rev-vdW-DF2": 0.63, "RPBE": 0.59, "ωB97M-V": 0.95}, {"member": "at the two atoms of one dimer (bare Si and bare Ge)", "note": "Its reaction energy is for the product in which AsHC(CH₃)₃ goes to the Ge atom and H to the Si atom, and its other values are for a path on which AsHC(CH₃)₃ goes to the Si atom and H to the Ge atom.", "r²SCAN+rVV10": 0.55, "HSE06-D3(BJ)": 0.64, "rev-vdW-DF2": 0.55, "RPBE": 0.53, "ωB97M-V": 0.87}, {"member": "at the two atoms of one dimer (bare Si and bare Si)", "r²SCAN+rVV10": 0.43, "HSE06-D3(BJ)": 0.49, "rev-vdW-DF2": 0.4, "RPBE": 0.33, "ωB97M-V on a cluster": 0.71}], "agreement": {"margin": 0.03, "all methods but RPBE and ωB97M-V on a cluster": {"on_each_member's_sign": {"agree": 3, "disagree": 0}, "on_each_pair's_order": {"agree": 3, "disagree": 0}}, "all methods": {"on_each_member's_sign": {"agree": 3, "disagree": 0}, "on_each_pair's_order": {"agree": 3, "disagree": 0}}, "HSE06-D3(BJ) against r²SCAN+rVV10": {"on_each_member's_sign": {"agree": 3, "disagree": 0}, "on_each_pair's_order": {"agree": 3, "disagree": 0}, "mean_difference": 0.0833, "mean_absolute_difference_as_percent_of_the_mean_size": 15.7, "mean_absolute_difference_in_changes_between_members_as_percent_of_their_mean_size": 22.2}, "rev-vdW-DF2 against r²SCAN+rVV10": {"on_each_member's_sign": {"agree": 3, "disagree": 0}, "on_each_pair's_order": {"agree": 3, "disagree": 0}, "mean_difference": -0.00333, "mean_absolute_difference_as_percent_of_the_mean_size": 3.1, "mean_absolute_difference_in_changes_between_members_as_percent_of_their_mean_size": 27.8}, "ωB97M-V against r²SCAN+rVV10": {"on_each_member's_sign": {"agree": 2, "disagree": 0}, "on_each_pair's_order": {"agree": 1, "disagree": 0}, "mean_difference": 0.33, "mean_absolute_difference_as_percent_of_the_mean_size": 56.9, "mean_absolute_difference_in_changes_between_members_as_percent_of_their_mean_size": 33.3}, "RPBE against r²SCAN+rVV10": {"on_each_member's_sign": {"agree": 3, "disagree": 0}, "on_each_pair's_order": {"agree": 3, "disagree": 0}, "mean_difference": -0.0467, "mean_absolute_difference_as_percent_of_the_mean_size": 8.8, "mean_absolute_difference_in_changes_between_members_as_percent_of_their_mean_size": 44.4}}}, {"quantity": "the largest rise on the whole way from the reactants to the products, any desorption included, in eV", "methods_and_checks": [{"for": ["at the two atoms of one dimer (bare Ge and bare Ge)", "at the two atoms of one dimer (bare Si and bare Ge)"], "about": "Plane-wave PAW DFT on slabs in the DFT code, with no zero-point terms. A learned potential proposed the structures, r²SCAN+rVV10 converged them, and any other method is a single point on those. This sort of step missed our check against measurements. Against 3 measured activation energies of hydrides' and HCl's sticking on Si(001) and Ge(001), with zero-point terms added and the lowest of our mechanisms for each, r²SCAN+rVV10 was off by 0.33 eV on average (98% of their mean size), and too low in each. On the same structures the error was 0.26 eV (77%) in HSE06-D3(BJ), 0.21 eV (62%) in rev-vdW-DF2, 0.19 eV (57%) in RPBE. An apparent activation energy of sticking is only a rough measure of the saddle's energy from the gas. RPBE has no dispersion term, so can put a state that dispersion binds, as it does a large adsorbed molecule, far too high. The methods' agreement is therefore also counted without it."}, {"for": ["at the two atoms of one dimer (bare Si and bare Si)"], "about": "Plane-wave PAW DFT on slabs in the DFT code, with no zero-point terms. A learned potential proposed the structures, r²SCAN+rVV10 converged them, and any other method is a single point on those. This sort of step missed our check against measurements. Against 3 measured activation energies of hydrides' and HCl's sticking on Si(001) and Ge(001), with zero-point terms added and the lowest of our mechanisms for each, r²SCAN+rVV10 was off by 0.33 eV on average (98% of their mean size), and too low in each. On the same structures the error was 0.26 eV (77%) in HSE06-D3(BJ), 0.21 eV (62%) in rev-vdW-DF2, 0.19 eV (57%) in RPBE. An apparent activation energy of sticking is only a rough measure of the saddle's energy from the gas. RPBE has no dispersion term, so can put a state that dispersion binds, as it does a large adsorbed molecule, far too high. The methods' agreement is therefore also counted without it. A value “on a cluster” is a hybrid's on the slab, corrected to the named method on a cluster that is cut from it, and so isn't independent of that hybrid's."}], "members": [{"member": "at the two atoms of one dimer (bare Ge and bare Ge)", "r²SCAN+rVV10": 0.61, "HSE06-D3(BJ)": 0.71, "rev-vdW-DF2": 0.63, "RPBE": 0.59, "ωB97M-V": 0.95}, {"member": "at the two atoms of one dimer (bare Si and bare Ge)", "note": "Its reaction energy is for the product in which AsHC(CH₃)₃ goes to the Ge atom and H to the Si atom, and its other values are for a path on which AsHC(CH₃)₃ goes to the Si atom and H to the Ge atom.", "r²SCAN+rVV10": 0.55, "HSE06-D3(BJ)": 0.64, "rev-vdW-DF2": 0.55, "RPBE": 0.53, "ωB97M-V": 0.87}, {"member": "at the two atoms of one dimer (bare Si and bare Si)", "r²SCAN+rVV10": 0.43, "HSE06-D3(BJ)": 0.49, "rev-vdW-DF2": 0.4, "RPBE": 0.33, "ωB97M-V on a cluster": 0.71}], "agreement": {"margin": 0.03, "all methods but RPBE and ωB97M-V on a cluster": {"on_each_member's_sign": {"agree": 3, "disagree": 0}, "on_each_pair's_order": {"agree": 3, "disagree": 0}}, "all methods": {"on_each_member's_sign": {"agree": 3, "disagree": 0}, "on_each_pair's_order": {"agree": 3, "disagree": 0}}, "HSE06-D3(BJ) against r²SCAN+rVV10": {"on_each_member's_sign": {"agree": 3, "disagree": 0}, "on_each_pair's_order": {"agree": 3, "disagree": 0}, "mean_difference": 0.0833, "mean_absolute_difference_as_percent_of_the_mean_size": 15.7, "mean_absolute_difference_in_changes_between_members_as_percent_of_their_mean_size": 22.2}, "rev-vdW-DF2 against r²SCAN+rVV10": {"on_each_member's_sign": {"agree": 3, "disagree": 0}, "on_each_pair's_order": {"agree": 3, "disagree": 0}, "mean_difference": -0.00333, "mean_absolute_difference_as_percent_of_the_mean_size": 3.1, "mean_absolute_difference_in_changes_between_members_as_percent_of_their_mean_size": 27.8}, "ωB97M-V against r²SCAN+rVV10": {"on_each_member's_sign": {"agree": 2, "disagree": 0}, "on_each_pair's_order": {"agree": 1, "disagree": 0}, "mean_difference": 0.33, "mean_absolute_difference_as_percent_of_the_mean_size": 56.9, "mean_absolute_difference_in_changes_between_members_as_percent_of_their_mean_size": 33.3}, "RPBE against r²SCAN+rVV10": {"on_each_member's_sign": {"agree": 3, "disagree": 0}, "on_each_pair's_order": {"agree": 3, "disagree": 0}, "mean_difference": -0.0467, "mean_absolute_difference_as_percent_of_the_mean_size": 8.8, "mean_absolute_difference_in_changes_between_members_as_percent_of_their_mean_size": 44.4}}}, {"quantity": "the saddle's energy from the gas, in eV", "methods_and_checks": [{"for": ["at the two atoms of one dimer (bare Ge and bare Ge)", "at the two atoms of one dimer (bare Si and bare Ge)"], "about": "Plane-wave PAW DFT on slabs in the DFT code, with no zero-point terms. A learned potential proposed the structures, r²SCAN+rVV10 converged them, and any other method is a single point on those. This sort of step missed our check against measurements. Against 3 measured activation energies of hydrides' and HCl's sticking on Si(001) and Ge(001), with zero-point terms added and the lowest of our mechanisms for each, r²SCAN+rVV10 was off by 0.33 eV on average (98% of their mean size), and too low in each. On the same structures the error was 0.26 eV (77%) in HSE06-D3(BJ), 0.21 eV (62%) in rev-vdW-DF2, 0.19 eV (57%) in RPBE. An apparent activation energy of sticking is only a rough measure of the saddle's energy from the gas. RPBE has no dispersion term, so can put a state that dispersion binds, as it does a large adsorbed molecule, far too high. The methods' agreement is therefore also counted without it."}, {"for": ["at the two atoms of one dimer (bare Si and bare Si)"], "about": "Plane-wave PAW DFT on slabs in the DFT code, with no zero-point terms. A learned potential proposed the structures, r²SCAN+rVV10 converged them, and any other method is a single point on those. This sort of step missed our check against measurements. Against 3 measured activation energies of hydrides' and HCl's sticking on Si(001) and Ge(001), with zero-point terms added and the lowest of our mechanisms for each, r²SCAN+rVV10 was off by 0.33 eV on average (98% of their mean size), and too low in each. On the same structures the error was 0.26 eV (77%) in HSE06-D3(BJ), 0.21 eV (62%) in rev-vdW-DF2, 0.19 eV (57%) in RPBE. An apparent activation energy of sticking is only a rough measure of the saddle's energy from the gas. RPBE has no dispersion term, so can put a state that dispersion binds, as it does a large adsorbed molecule, far too high. The methods' agreement is therefore also counted without it. A value “on a cluster” is a hybrid's on the slab, corrected to the named method on a cluster that is cut from it, and so isn't independent of that hybrid's."}], "members": [{"member": "at the two atoms of one dimer (bare Ge and bare Ge)", "r²SCAN+rVV10": -0.63, "HSE06-D3(BJ)": -0.76, "rev-vdW-DF2": -0.46, "RPBE": 0.3, "ωB97M-V": -0.39}, {"member": "at the two atoms of one dimer (bare Si and bare Ge)", "note": "Its reaction energy is for the product in which AsHC(CH₃)₃ goes to the Ge atom and H to the Si atom, and its other values are for a path on which AsHC(CH₃)₃ goes to the Si atom and H to the Ge atom.", "r²SCAN+rVV10": -0.83, "HSE06-D3(BJ)": -0.96, "rev-vdW-DF2": -0.68, "RPBE": 0.1, "ωB97M-V": -0.6}, {"member": "at the two atoms of one dimer (bare Si and bare Si)", "r²SCAN+rVV10": -0.85, "HSE06-D3(BJ)": -1.02, "rev-vdW-DF2": -0.74, "RPBE": 0.02, "ωB97M-V on a cluster": -0.64}], "agreement": {"margin": 0.03, "all methods but RPBE and ωB97M-V on a cluster": {"on_each_member's_sign": {"agree": 3, "disagree": 0}, "on_each_pair's_order": {"agree": 2, "disagree": 0, "too_close_to_tell": 1}}, "all methods": {"on_each_member's_sign": {"agree": 0, "disagree": 2, "too_close_to_tell": 1}, "on_each_pair's_order": {"agree": 2, "disagree": 0, "too_close_to_tell": 1}}, "HSE06-D3(BJ) against r²SCAN+rVV10": {"on_each_member's_sign": {"agree": 3, "disagree": 0}, "on_each_pair's_order": {"agree": 2, "disagree": 0, "too_close_to_tell": 1}, "mean_difference": -0.143, "mean_absolute_difference_as_percent_of_the_mean_size": 18.6, "mean_absolute_difference_in_changes_between_members_as_percent_of_their_mean_size": 18.2}, "rev-vdW-DF2 against r²SCAN+rVV10": {"on_each_member's_sign": {"agree": 3, "disagree": 0}, "on_each_pair's_order": {"agree": 2, "disagree": 0, "too_close_to_tell": 1}, "mean_difference": 0.143, "mean_absolute_difference_as_percent_of_the_mean_size": 18.6, "mean_absolute_difference_in_changes_between_members_as_percent_of_their_mean_size": 27.3}, "ωB97M-V against r²SCAN+rVV10": {"on_each_member's_sign": {"agree": 2, "disagree": 0}, "on_each_pair's_order": {"agree": 1, "disagree": 0}, "mean_difference": 0.235, "mean_absolute_difference_as_percent_of_the_mean_size": 32.2, "mean_absolute_difference_in_changes_between_members_as_percent_of_their_mean_size": 5.0}, "RPBE against r²SCAN+rVV10": {"on_each_member's_sign": {"agree": 0, "disagree": 2, "too_close_to_tell": 1}, "on_each_pair's_order": {"agree": 2, "disagree": 0, "too_close_to_tell": 1}, "mean_difference": 0.91, "mean_absolute_difference_as_percent_of_the_mean_size": 118.2, "mean_absolute_difference_in_changes_between_members_as_percent_of_their_mean_size": 27.3}}}, {"quantity": "the adsorption energy, in eV", "methods_and_checks": [{"for": ["at the two atoms of one dimer (bare Ge and bare Ge)", "at the two atoms of one dimer (bare Si and bare Ge)"], "about": "Plane-wave PAW DFT on slabs in the DFT code, with no zero-point terms. A learned potential proposed the structures, r²SCAN+rVV10 converged them, and any other method is a single point on those. This sort of step missed our check against measurements. Against 3 measured activation energies of hydrides' and HCl's sticking on Si(001) and Ge(001), with zero-point terms added and the lowest of our mechanisms for each, r²SCAN+rVV10 was off by 0.33 eV on average (98% of their mean size), and too low in each. On the same structures the error was 0.26 eV (77%) in HSE06-D3(BJ), 0.21 eV (62%) in rev-vdW-DF2, 0.19 eV (57%) in RPBE. An apparent activation energy of sticking is only a rough measure of the saddle's energy from the gas. RPBE has no dispersion term, so can put a state that dispersion binds, as it does a large adsorbed molecule, far too high. The methods' agreement is therefore also counted without it."}, {"for": ["at the two atoms of one dimer (bare Si and bare Si)"], "about": "Plane-wave PAW DFT on slabs in the DFT code, with no zero-point terms. A learned potential proposed the structures, r²SCAN+rVV10 converged them, and any other method is a single point on those. This sort of step missed our check against measurements. Against 3 measured activation energies of hydrides' and HCl's sticking on Si(001) and Ge(001), with zero-point terms added and the lowest of our mechanisms for each, r²SCAN+rVV10 was off by 0.33 eV on average (98% of their mean size), and too low in each. On the same structures the error was 0.26 eV (77%) in HSE06-D3(BJ), 0.21 eV (62%) in rev-vdW-DF2, 0.19 eV (57%) in RPBE. An apparent activation energy of sticking is only a rough measure of the saddle's energy from the gas. RPBE has no dispersion term, so can put a state that dispersion binds, as it does a large adsorbed molecule, far too high. The methods' agreement is therefore also counted without it. A value “on a cluster” is a hybrid's on the slab, corrected to the named method on a cluster that is cut from it, and so isn't independent of that hybrid's."}], "members": [{"member": "at the two atoms of one dimer (bare Ge and bare Ge)", "r²SCAN+rVV10": -1.24, "HSE06-D3(BJ)": -1.47, "rev-vdW-DF2": -1.09, "RPBE": -0.29, "ωB97M-V": -1.34}, {"member": "at the two atoms of one dimer (bare Si and bare Ge)", "note": "Its reaction energy is for the product in which AsHC(CH₃)₃ goes to the Ge atom and H to the Si atom, and its other values are for a path on which AsHC(CH₃)₃ goes to the Si atom and H to the Ge atom.", "r²SCAN+rVV10": -1.38, "HSE06-D3(BJ)": -1.6, "rev-vdW-DF2": -1.22, "RPBE": -0.43, "ωB97M-V": -1.47}, {"member": "at the two atoms of one dimer (bare Si and bare Si)", "r²SCAN+rVV10": -1.28, "HSE06-D3(BJ)": -1.51, "rev-vdW-DF2": -1.13, "RPBE": -0.32, "ωB97M-V on a cluster": -1.35}], "agreement": {"margin": 0.03, "all methods but RPBE and ωB97M-V on a cluster": {"on_each_member's_sign": {"agree": 3, "disagree": 0}, "on_each_pair's_order": {"agree": 3, "disagree": 0}}, "all methods": {"on_each_member's_sign": {"agree": 3, "disagree": 0}, "on_each_pair's_order": {"agree": 2, "disagree": 0, "too_close_to_tell": 1}}, "HSE06-D3(BJ) against r²SCAN+rVV10": {"on_each_member's_sign": {"agree": 3, "disagree": 0}, "on_each_pair's_order": {"agree": 3, "disagree": 0}, "mean_difference": -0.227, "mean_absolute_difference_as_percent_of_the_mean_size": 17.4, "mean_absolute_difference_in_changes_between_members_as_percent_of_their_mean_size": 7.1}, "rev-vdW-DF2 against r²SCAN+rVV10": {"on_each_member's_sign": {"agree": 3, "disagree": 0}, "on_each_pair's_order": {"agree": 3, "disagree": 0}, "mean_difference": 0.153, "mean_absolute_difference_as_percent_of_the_mean_size": 11.8, "mean_absolute_difference_in_changes_between_members_as_percent_of_their_mean_size": 7.1}, "ωB97M-V against r²SCAN+rVV10": {"on_each_member's_sign": {"agree": 2, "disagree": 0}, "on_each_pair's_order": {"agree": 1, "disagree": 0}, "mean_difference": -0.095, "mean_absolute_difference_as_percent_of_the_mean_size": 7.3, "mean_absolute_difference_in_changes_between_members_as_percent_of_their_mean_size": 7.1}, "RPBE against r²SCAN+rVV10": {"on_each_member's_sign": {"agree": 3, "disagree": 0}, "on_each_pair's_order": {"agree": 2, "disagree": 0, "too_close_to_tell": 1}, "mean_difference": 0.953, "mean_absolute_difference_as_percent_of_the_mean_size": 73.3, "mean_absolute_difference_in_changes_between_members_as_percent_of_their_mean_size": 7.1}}}, {"quantity": "the reaction energy, in eV", "methods_and_checks": [{"for": ["at the two atoms of one dimer (bare Ge and bare Ge)", "at the two atoms of one dimer (bare Si and bare Ge)"], "about": "Plane-wave PAW DFT on slabs in the DFT code, with no zero-point terms. A learned potential proposed the structures, r²SCAN+rVV10 converged them, and any other method is a single point on those. This sort of step missed our check against measurements. Against 3 measured activation energies of hydrides' and HCl's sticking on Si(001) and Ge(001), with zero-point terms added and the lowest of our mechanisms for each, r²SCAN+rVV10 was off by 0.33 eV on average (98% of their mean size), and too low in each. On the same structures the error was 0.26 eV (77%) in HSE06-D3(BJ), 0.21 eV (62%) in rev-vdW-DF2, 0.19 eV (57%) in RPBE. An apparent activation energy of sticking is only a rough measure of the saddle's energy from the gas. RPBE has no dispersion term, so can put a state that dispersion binds, as it does a large adsorbed molecule, far too high. The methods' agreement is therefore also counted without it."}, {"for": ["at the two atoms of one dimer (bare Si and bare Si)"], "about": "Plane-wave PAW DFT on slabs in the DFT code, with no zero-point terms. A learned potential proposed the structures, r²SCAN+rVV10 converged them, and any other method is a single point on those. This sort of step missed our check against measurements. Against 3 measured activation energies of hydrides' and HCl's sticking on Si(001) and Ge(001), with zero-point terms added and the lowest of our mechanisms for each, r²SCAN+rVV10 was off by 0.33 eV on average (98% of their mean size), and too low in each. On the same structures the error was 0.26 eV (77%) in HSE06-D3(BJ), 0.21 eV (62%) in rev-vdW-DF2, 0.19 eV (57%) in RPBE. An apparent activation energy of sticking is only a rough measure of the saddle's energy from the gas. RPBE has no dispersion term, so can put a state that dispersion binds, as it does a large adsorbed molecule, far too high. The methods' agreement is therefore also counted without it. A value “on a cluster” is a hybrid's on the slab, corrected to the named method on a cluster that is cut from it, and so isn't independent of that hybrid's."}], "members": [{"member": "at the two atoms of one dimer (bare Ge and bare Ge)", "r²SCAN+rVV10": -2.15, "HSE06-D3(BJ)": -2.29, "rev-vdW-DF2": -1.83, "RPBE": -0.95, "ωB97M-V": -2.31}, {"member": "at the two atoms of one dimer (bare Si and bare Ge)", "note": "Its reaction energy is for the product in which AsHC(CH₃)₃ goes to the Ge atom and H to the Si atom, and its other values are for a path on which AsHC(CH₃)₃ goes to the Si atom and H to the Ge atom.", "r²SCAN+rVV10": -2.47, "HSE06-D3(BJ)": -2.6, "rev-vdW-DF2": -2.2, "RPBE": -1.47, "ωB97M-V": -2.61}, {"member": "at the two atoms of one dimer (bare Si and bare Si)", "r²SCAN+rVV10": -2.75, "HSE06-D3(BJ)": -2.88, "rev-vdW-DF2": -2.52, "RPBE": -1.62, "ωB97M-V on a cluster": -2.84}], "agreement": {"margin": 0.03, "all methods but RPBE and ωB97M-V on a cluster": {"on_each_member's_sign": {"agree": 3, "disagree": 0}, "on_each_pair's_order": {"agree": 3, "disagree": 0}}, "all methods": {"on_each_member's_sign": {"agree": 3, "disagree": 0}, "on_each_pair's_order": {"agree": 3, "disagree": 0}}, "HSE06-D3(BJ) against r²SCAN+rVV10": {"on_each_member's_sign": {"agree": 3, "disagree": 0}, "on_each_pair's_order": {"agree": 3, "disagree": 0}, "mean_difference": -0.133, "mean_absolute_difference_as_percent_of_the_mean_size": 5.4, "mean_absolute_difference_in_changes_between_members_as_percent_of_their_mean_size": 1.7}, "rev-vdW-DF2 against r²SCAN+rVV10": {"on_each_member's_sign": {"agree": 3, "disagree": 0}, "on_each_pair's_order": {"agree": 3, "disagree": 0}, "mean_difference": 0.273, "mean_absolute_difference_as_percent_of_the_mean_size": 11.1, "mean_absolute_difference_in_changes_between_members_as_percent_of_their_mean_size": 15.0}, "ωB97M-V against r²SCAN+rVV10": {"on_each_member's_sign": {"agree": 2, "disagree": 0}, "on_each_pair's_order": {"agree": 1, "disagree": 0}, "mean_difference": -0.15, "mean_absolute_difference_as_percent_of_the_mean_size": 6.5, "mean_absolute_difference_in_changes_between_members_as_percent_of_their_mean_size": 6.3}, "RPBE against r²SCAN+rVV10": {"on_each_member's_sign": {"agree": 3, "disagree": 0}, "on_each_pair's_order": {"agree": 3, "disagree": 0}, "mean_difference": 1.11, "mean_absolute_difference_as_percent_of_the_mean_size": 45.2, "mean_absolute_difference_in_changes_between_members_as_percent_of_their_mean_size": 33.3}}}]}